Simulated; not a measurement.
{"formula": "Fe4Pt", "space_group": "I4/m", "property": "dilute substitutional solute", "of": {"solute": "Rh"}, "method": {"name": "r²SCAN supercell, relaxed in a fixed cell and corrected for its strain", "program": "dft", "known_error": "In pure non-magnetic metals, plain r²SCAN missed 22 measured heats of solution by 0.13 eV on average and up to 0.5, 32 changes of volume by 0.6 Å³ and up to 3.8, with transition metals' the worst, and 18 bindings with a vacancy by 0.07 eV and up to 0.2, and all three heats at saturation were 0.3 to 0.7 eV too high; no compound was checked; no magnet was checked in this functional."}, "notes": ["One atom of Rh took the place of one of Pt or Fe in a ferromagnetic supercell of 60 atoms that repeats every 9.3 Å, and the atoms were relaxed in the fixed cell. Each of two unlike sites was calculated.", "The values leave out spin–orbit coupling.", "The remaining notes are on the crystal's structure and ground state.", "r²SCAN puts the magnetic metals Cr, Fe and Co too low in energy beside many of their compounds, so one that has been made can seem unstable, most of all where that element is among its competing phases.", "r²SCAN can give a metal moments that are too large, or that the real one lacks, and can choose the wrong order."], "structure": {"cell": {"a": 6.597, "c": 2.901}, "sites": [["Fe", "8h", 0.1899, 0.3944, 0], ["Pt", "2a", 0, 0, 0]], "relaxed_in": "r²SCAN", "starting_structure": "a calculated one from the Alexandria database"}, "values": {"replaces": "Pt", "heat_of_solution_from_its_element_eV": -0.5, "chemical_potential_of_the_replaced_atom_for_that_heat_from_its_element_eV": -0.64, "heat_of_solution_at_saturation_eV": -0.04, "change_of_volume_Å3_per_solute_atom": -1.1, "solute_moment_μB": 1.0}, "ground_state": {"method": "r²SCAN", "program": "dft", "energy_above_hull_meV_per_atom": 5, "magnetic_order": "ferromagnetic"}, "notes_on_the_results": {"notes": ["Its heat of solution on Pt is −0.50 eV, counted from fcc Rh (space group Fm-3m), so dissolving it gives off heat. That is for the growth of the host that favours the solute most, with a chemical potential, counted from the element at 0 K, of −0.64 eV for Pt, in equilibrium with solid Fe₃Pt from Alexandria and solid Fe₅Pt from Alexandria. The heat would be −0.01 eV on Fe, in the growth that favours each. At saturation the heat on Pt is −0.04 eV, with chemical potentials, counted from the elements at 0 K, of −0.47 eV for Rh and −0.64 eV for Pt, in equilibrium with solid Fe₃Pt from Alexandria and solid Fe₃Rh from Alexandria. That heat depends on how stable solid Fe₃Pt and solid Fe₃Rh really are, for which only a predicted structure was used. With little or no cost even then, it may dissolve far beyond the dilute limit, or form a compound that isn't listed.", "With the Rh on Pt, relaxing moves the nearest atoms: 12 Fe by 0.01 Å inwards on average; 2 Pt by under 0.01 Å. The Rh stays on the site, and as nearest neighbours has 12 Fe at 2.58 to 2.90 Å and 2 Pt at 2.90 Å. By the cell's stress and the host's bulk modulus, each atom of Rh would shrink the crystal by 1.1 Å³, or 9% of a mean atom's volume. The Rh has a moment of 0.98 μB, along the host's. It changes the crystal's net moment by +0.54 μB.", "On Fe the Rh would change the volume by +3.6 Å³, has a moment of 0.98 μB along the host's, and has 9 Fe at 2.50 to 2.90 Å and 3 Pt at 2.71 to 2.85 Å.", "No site between the atoms was calculated. Each cell was relaxed again after the Rh had been pushed 0.3 Å off its place, so that no symmetry could hold it. That gained no more than 0.02 eV. A lower form may still have been missed. Zero-point motion and the entropy of vibrations are left out."]}, "run_times": {"this_property": ["Choice of a supercell: 3 s on 16 vCPUs (AMD EPYC).", "r²SCAN single point, 9 runs (spin-polarised): from 30 s (60 atoms, 3×3×3 k-mesh) to 11 min (60 atoms, 200 k-points) on 16 vCPUs, summing to 26 min.", "r²SCAN relaxation in a fixed cell, 6 runs (60 atoms, 3×3×3 k-mesh, spin-polarised): from 53 s (3 steps) to 5.4 min (5 steps) on 16 vCPUs (Intel Xeon), summing to 21 min.", "Together these used 13 vCPU-hours.", "Its runs, timed or not, include those on the perfect crystal, but not any shared ones behind its elements' energies and its competing phases."]}}